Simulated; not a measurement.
{"title": "Selective deposition: binding and first reactions of EtI [iodoethane] on methylated amorphous SiO₂ (a model of SiOCH), with 2.8 Si–CH₃ and 1.4 OH per nm²", "notation": "A star marks what is bound to the surface.", "series": [{"series": "Selective deposition: EtI [iodoethane] on each surface", "what_changes": "the surface"}, {"series": "Selective deposition: each inhibitor on methylated amorphous SiO₂ (a model of SiOCH), with 2.8 Si–CH₃ and 1.4 OH per nm²", "what_changes": "the inhibitor"}], "method": {"slab": "The slab was cut from a glass that the learned potential PET-MAD-S 1.6 quenched from the melt, and that r²SCAN+rVV10 relaxed to zero stress. Its lower part is held, and the cut bonds there are capped with H or OH. That potential chose which silanols to condense, and CH₃ then took the place of four of the six OH that were left. One OH lies in the open, and the other is sheltered, on a Si that also bears a CH₃. r²SCAN+rVV10 relaxed that, and found none of a learned potential's annealed forms lower. For this record DFT relaxed all but the 34 held atoms of the slab's 109 (Si₂₉C₄H₂₀O₅₆), in a periodic cell of 12.05 by 12.04 Å at 91° (1.45 nm²) that is 30 Å high.", "dft": "Plane-wave PAW DFT, with a cutoff of 540 eV (around which the plane waves fade out), the Γ point alone, Gaussian smearing of 0.01 eV and a dipole correction. Each gas is one molecule in a box, at the same cutoff. Structures were converged on r²SCAN+rVV10's own forces, to 0.03 eV/Å unless a doubt says otherwise, by our optimiser, in which a learned potential only chooses the next point. Each energy is then a single point with a search for lower electronic states, magnetic ones included. The values in HSE06-D3(BJ), optB88-vdW, rev-vdW-DF2 and ωB97M-V are such single points on r²SCAN+rVV10's structures, and not those methods' own minima or saddles. ωB97M-V was run only where r²SCAN+rVV10 gives the slab a gap of over 1.2 eV in all the states concerned.", "search_for_poses": "Poses of the whole molecule were proposed by the learned potential PET-MAD-S 1.6.0 and another learned potential, from 240 starts and by brief heating. DFT relaxed 7 of the lowest. The bound state is the lowest that stayed whole, of those and of the reactions' own starts, and a lower one may exist.", "search_for_reactions": "The sorts of reaction were chosen by rule, from the molecule's groups and the face's sites. Each was searched with the potential PET-MAD (PET-MAD-S 1.6, learned from r²SCAN without spin), with D3(BJ) added, from many docked starts at a few sites of each kind and from the lowest poses, by climbing from half-made bonds and by driving them. A second search with a learned potential proposed further paths. DFT followed the likeliest paths of the likeliest sorts, going by their tops and by how firmly their products are held. A product is its own path's, and a lower one may lie at another site. A saddle has a negative curvature in DFT, and was followed down on both sides. No barrier was searched for between the gas, the bound state and a path's own start. A lower path, or another reaction altogether, may exist.", "warnings": "The optimiser's points go through the program's interface for dynamics, which can warn of a trajectory's energy whenever the search jumps to an unrelated structure. A real change of electronic state at a given structure shows against its single point, and is then listed as a doubt.", "states": "All of these are r²SCAN+rVV10's, unless a key names another method. An atom's number is its place in the cell, and a bonded neighbour is any atom within about 1.3 times the sum of the covalent radii, which at a saddle can be a mere contact. Energies count from the surface before the step, with any arriving gas far away. An imaginary wavenumber is from DFT's curvature along a direction that the optimiser's model gave, so its size is a lower limit. A slab's gap and edges are those of the whole thin slab at its k-points, surface states and underside included, so they aren't the material's own. Where a molecule has no bound empty level, its LUMO is a state of its box. The dipole is the whole cell's, and is positive where its positive end is on top. Lists of vibrations hold the other atoms still, and so can give a smaller imaginary one. Positions are those of the molecule and the atoms that hold it, with the vacuum along +z."}, "known_errors": ["This method's transition states missed our check against measurements: r²SCAN+rVV10 put 18 of 19, mostly of small molecules on silicon and metals, lower against the gas than experiments do, and was off by 0.38 eV on average (76% of their mean size, or 3.7 decades in a rate at 250 °C), and rev-vdW-DF2 by 0.30 eV (59%). A second check judged r²SCAN+rVV10's mean errors by pass marks that we fixed beforehand. Its measurements are mostly of small molecules, and its desorptions mostly of weakly bound ones, near 200 K. The 55 free-energy barriers to desorption from metals were 22% off, mostly too high, which passes, but is no better than guessing one value for all (rev-vdW-DF2 was 30% off, mostly too low, and misses). Without Au and Ag r²SCAN+rVV10's error is 32%, which would miss. The 31 on bare oxides and graphite were 18% off, which passes (rev-vdW-DF2 was 29% off, and misses). The 20 prefactors of desorption were 1.5 decades off, mostly too high, which only just passes, but is no better than guessing one value for all. The 16 free-energy barriers to a first reaction on metals were 26% off, mostly too low, which misses (rev-vdW-DF2 was 26% off, mostly too low, and misses). The 14 free-energy barriers to a layer's decomposition on metals were 51% off, mostly too high, which misses, and is no better than guessing one value for all (rev-vdW-DF2 was 50% off, and misses). The worst was four times too high, in a perfect layer that left its fragments no free site, and 3 more layers gave no value. The 10 chances that a precursor reacts at a collision were 4.2 decades off, too high in 8, which misses, and is no better than guessing one value for all (rev-vdW-DF2 was 4.0 decades off, too high in 8, and misses). About half of those references are our estimates from the dose that saturates a face, whereas the calculation is for its best site. The 12 chances that H₂ or CH₄ reacts at a collision with a metal were 1.6 decades off, too high in 12, which passes (rev-vdW-DF2 was 1.0 decades off, too high in 10, and passes). The 43 full layers' densities were 27% off, which misses. On metals the outcome was right for 42 of 43 molecules that react on heating, and 18 of 27 that leave whole, which misses. Another 5 of its slowest cases hadn't ended. No rate was checked for a precursor of Mo, Ru or Hf, on a native oxide, or for any precursor on a layer.", "In r²SCAN+rVV10, 39 bound states moved by 0.02 eV on average (1% of the binding), and by 0.2 eV at most. The tops of 34 fastest reactions moved by 0.11 eV (11% of the barrier): four were lower by 0.1 to 0.5 eV, and three were higher, the worst by 0.8 and 1.2 eV. Once a slower reaction's top fell by 0.5 eV, which made it the fastest. Both searches share their potentials and their rules for sites, so they can miss the same path.", "Outside the rates, energies are electronic ones, extrapolated to no smearing, with no zero-point, thermal or entropy terms and no spin–orbit coupling. They hold for this slab and coverage, and the slab's size wasn't varied for this case.", "The face is one ideal slab, without steps, defects or impurities other than any that its description names, and it carries one such molecule in each cell.", "These are calculated steps on ideal slabs, and no forecast of whether or where a film grows, even where the methods agree. A rule that we built on such steps called 22 of 50 published cases of selective deposition rightly (44%), where always saying “no selectivity” gets 25.", "The SiOCH slab may not be in its lowest form. "], "doubts": ["This is one patch of 1.5 nm² of one glass, whose sites differ from each other and from other patches'. It has strained small rings, and hollows about 5 Å deep. Its methyls are all on top, where a real low-k film also has them inside, and often pores."], "binding": {"value": {"quantity": "adsorption energy, which is negative where it binds. With its sign turned it's the barrier to desorption, if none lies in the way of adsorption", "eV": {"r²SCAN+rVV10": -0.54, "HSE06-D3(BJ)": -0.7, "optB88-vdW": -0.73, "rev-vdW-DF2": -0.53, "ωB97M-V": -0.58}, "agreement": "The slab's 5 methods with dispersion agree on the sign, and span 0.20 eV, or 37% of r²SCAN+rVV10's value."}, "relaxed_poses_above_the_lowest_in_r²SCAN+rVV10_eV": "0.00, 0.00, 0.00, 0.01, 0.04, 0.04, 0.06. These are the relaxations' own energies, before any search for a lower magnetic state.", "held_by": "1 hydrogen bond between its I and the face's H", "shortest_distances_Å": {"its I to the face's H": 2.67}, "states": {"the surface alone": {"bonded_neighbours_Å": {"O53": "Si41 1.63, Si52 1.64", "H107": "O106 0.96"}, "bader_charges_e": {"O53": -1.68, "H107": 0.61}, "gap_eV": {"r²SCAN+rVV10": 6.29, "HSE06-D3(BJ)": 7.33}, "band_edges_from_the_vacuum_eV": {"r²SCAN+rVV10": {"highest_filled": -7.73, "lowest_empty": -1.43}, "HSE06-D3(BJ)": {"highest_filled": -8.57, "lowest_empty": -1.24}}, "dipole_e_Å": -0.13}, "the free molecule": {"bonded_neighbours_Å": {"I112": "C111 2.17", "H117": "C111 1.09"}, "bader_charges_e": {"I112": -0.05, "H117": 0.04}, "homo_lumo_gap_eV": {"r²SCAN+rVV10": 4.81, "HSE06-D3(BJ)": 5.56}}, "the bound molecule": {"bonded_neighbours_Å": {"O53": "Si41 1.64, Si52 1.64", "H107": "O106 0.97", "I112": "C111 2.17", "H117": "C111 1.08"}, "bader_charges_e": {"O53": -1.68, "H107": 0.61, "I112": -0.04, "H117": 0.06, "sum over the atoms from the gas": 0.04}, "gap_eV": {"r²SCAN+rVV10": 4.81, "HSE06-D3(BJ)": 5.62}, "dipole_e_Å": -0.33}}, "vibrations": {"method": "r²SCAN+rVV10, harmonic, with imaginary wavenumbers written as negative", "moving_atoms": "C2H5I", "zero_point_energy_less_the_reactants_eV": 0.03, "wavenumbers_per_cm": [3200, 3127, 3118, 3086, 3007, 1488, 1478, 1468, 1390, 1253, 1229, 1071, 996, 966, 738, 496, 303, 261, 121, 104, 71, 39, 23, 20]}, "positions_Å": "Si41 25.38 3.32 11.65; Si52 26.10 0.29 12.13; O53 26.04 1.93 12.20; O106 23.18 0.91 15.89; H107 24.14 1.07 15.90; C110 27.81 4.30 15.26; C111 27.66 2.83 14.99; I112 26.61 1.80 16.59; H113 26.85 4.80 15.32; H114 28.37 4.75 14.43; H115 28.36 4.50 16.19; H116 28.60 2.29 14.93; H117 27.07 2.62 14.11"}, "reactions": [{"sort": "exchange of its I with the face's O–H", "equation": "O–H* + EtI → O–C₂H₅* + HI", "reacting_bonds": {"where_the_path's_search_began": "at an OH bonded to one Si, with that group's own hydrogen", "bonds_to_form": ["H107–I112", "C111–O106"], "bonds_to_break": ["O106–H107", "C111–I112"]}, "outcome": "One saddle was found on the path.", "clusters": "A value “on a cluster” is the slab's in HSE06-D3(BJ), plus the named method's less HSE06-D3(BJ)'s on C2H9IOSi, which is cut from each structure around the reacting atoms, with H on its 3 cut bonds. A gas is its own cluster. Those runs are the DFT code's, all-electron and scalar-relativistic, with the functionals in x2c-TZVPPall with added diffuse functions, and with no counterpoise correction. CCSD(T) is on restricted Hartree–Fock orbitals, with a frozen core and frozen natural orbitals, in x2c-TZVPPall, and MP2 adds the step to x2c-QZVPPall with diffuse functions, without extrapolating. Whatever the cluster leaves out, such as most of a molecule's binding by dispersion, stays the hybrid's. As a test of the cut, the change from r²SCAN+rVV10 to HSE06-D3(BJ) in the barrier differs by 0.02 eV between cluster and slab, or 1% of that value.", "values": [{"quantity": "barrier, from the bound molecule to the highest saddle", "eV": {"r²SCAN+rVV10": 2.09, "HSE06-D3(BJ)": 2.35, "optB88-vdW": 2.06, "rev-vdW-DF2": 2.01}, "agreement": "The slab's 4 methods with dispersion span 0.34 eV, or 16% of r²SCAN+rVV10's value."}, {"quantity": "energy of the highest saddle, from the reactants apart", "eV": {"r²SCAN+rVV10": 1.55, "HSE06-D3(BJ)": 1.65, "optB88-vdW": 1.33, "rev-vdW-DF2": 1.48, "ωB97M-V on a cluster": 1.79}, "agreement": "The slab's 4 methods with dispersion agree on the sign, and span 0.32 eV, or 21% of r²SCAN+rVV10's value."}, {"quantity": "reaction energy with all the products on the surface, from the reactants apart", "eV": {"r²SCAN+rVV10": -0.06, "CCSD(T) on a cluster": -0.06, "HSE06-D3(BJ)": -0.11, "optB88-vdW": -0.19, "rev-vdW-DF2": -0.05, "ωB97M-V on a cluster": -0.1}, "agreement": "The slab's 4 methods with dispersion agree on the sign, and span 0.14 eV, about a value near zero."}, {"quantity": "reaction energy with the by-product in the gas, from the reactants apart", "eV": {"r²SCAN+rVV10": 0.25, "CCSD(T) on a cluster": 0.24, "HSE06-D3(BJ)": 0.23, "optB88-vdW": 0.14, "rev-vdW-DF2": 0.23, "ωB97M-V on a cluster": 0.2}, "agreement": "The slab's 4 methods with dispersion agree on the sign, and span 0.11 eV, or 44% of r²SCAN+rVV10's value."}, {"quantity": "desorption energy of the by-product, which includes the surface's relaxation afterwards, with no barrier searched for", "eV": {"r²SCAN+rVV10": 0.3, "CCSD(T) on a cluster": 0.3, "HSE06-D3(BJ)": 0.35, "optB88-vdW": 0.34, "rev-vdW-DF2": 0.29, "ωB97M-V on a cluster": 0.29}, "agreement": "The slab's 4 methods with dispersion agree on the sign, and span 0.06 eV, or 20% of r²SCAN+rVV10's value."}], "notes": ["CCSD(T) on a cluster gave no energy for the saddle. Its T₁ diagnostic of 0.027 is too large for one reference to be trusted."], "states": [{"state": "the path's start", "is": "a minimum", "energy_eV": -0.46, "lengths_Å": {"H107–I112": 2.65, "C111–O106": 3.51, "O106–H107": 0.97, "C111–I112": 2.19}, "bonded_neighbours_Å": {"O106": "H107 0.97, Si71 1.62", "H107": "O106 0.97", "C111": "H116 1.09, H117 1.09, C110 1.51, I112 2.19", "I112": "C111 2.19"}, "bader_charges_e": {"O106": -1.46, "H107": 0.6, "C111": -0.1, "I112": -0.07, "sum over the atoms from the gas": 0.04}, "gap_eV": {"r²SCAN+rVV10": 4.84, "HSE06-D3(BJ)": 5.65}, "dipole_e_Å": -0.09}, {"state": "the saddle", "is": "a saddle", "energy_eV": 1.55, "lengths_Å": {"H107–I112": 2.28, "C111–O106": 2.32, "O106–H107": 1.0, "C111–I112": 3.28}, "angles_deg": {"O106–H107–I112": 154, "C111–I112–H107": 50, "H107–O106–C111": 89, "I112–C111–O106": 67}, "imaginary_wavenumber_per_cm": 316, "bonded_neighbours_Å": {"O106": "H107 1.00, Si71 1.63", "H107": "O106 1.00", "C111": "H117 1.08, H116 1.08, C110 1.45", "I112": "none"}, "bader_charges_e": {"O106": -1.42, "H107": 0.6, "C111": 0.05, "I112": -0.57}, "gap_eV": {"r²SCAN+rVV10": 1.02, "HSE06-D3(BJ)": 1.67}, "dipole_e_Å": -0.63}, {"state": "the path's end", "is": "a minimum", "energy_eV": -0.06, "lengths_Å": {"H107–I112": 1.64, "C111–O106": 1.44, "O106–H107": 1.84, "C111–I112": 3.99}, "bonded_neighbours_Å": {"O106": "C111 1.44, Si71 1.62", "H107": "I112 1.64", "C111": "H116 1.09, H117 1.09, O106 1.44, C110 1.51", "I112": "H107 1.64"}, "bader_charges_e": {"O106": -1.41, "H107": 0.06, "C111": 0.53, "I112": -0.09}, "gap_eV": {"r²SCAN+rVV10": 5.06, "HSE06-D3(BJ)": 5.75}, "dipole_e_Å": -0.41}, {"state": "the surface after the step", "is": "a minimum", "lengths_Å": {"C111–O106": 1.43}, "bonded_neighbours_Å": {"O106": "C111 1.43, Si71 1.61", "C111": "H116 1.09, H117 1.10, O106 1.43, C110 1.51"}, "bader_charges_e": {"O106": -1.42, "C111": 0.56}, "gap_eV": {"r²SCAN+rVV10": 5.99, "HSE06-D3(BJ)": 7.04}, "band_edges_from_the_vacuum_eV": {"r²SCAN+rVV10": {"highest_filled": -7.34, "lowest_empty": -1.35}, "HSE06-D3(BJ)": {"highest_filled": -8.18, "lowest_empty": -1.14}}, "dipole_e_Å": -0.1}, {"state": "the leaving gas", "is": "a molecule of HI", "lengths_Å": {"H107–I112": 1.61}, "bonded_neighbours_Å": {"H107": "I112 1.61", "I112": "H107 1.61"}, "bader_charges_e": {"H107": -0.06, "I112": 0.06}, "homo_lumo_gap_eV": {"r²SCAN+rVV10": 5.62, "HSE06-D3(BJ)": 6.2}}], "vibrations_at_its_top": {"method": "r²SCAN+rVV10, harmonic, with imaginary wavenumbers written as negative", "moving_atoms": "C2H6IO", "zero_point_energy_less_the_reactants_eV": -0.07, "wavenumbers_per_cm": [3260, 3166, 3146, 3078, 3024, 2913, 1507, 1464, 1394, 1328, 1219, 1144, 1052, 982, 823, 811, 725, 700, 537, 312, 267, 210, 166, 140, 78, 63, 30, 19, 12, -316]}, "positions_Å": {"the saddle": "Si71 10.31 0.67 14.47; O106 11.28 0.69 15.78; H107 11.02 1.24 16.57; C110 12.72 -1.15 17.57; C111 11.33 -1.17 17.17; I112 10.39 1.56 18.74; H113 13.39 -0.77 16.79; H114 12.98 -2.23 17.65; H115 12.90 -0.67 18.53; H116 10.55 -1.07 17.91; H117 11.07 -1.56 16.20", "the surface after the step": "Si71 10.31 0.69 14.51; O106 11.14 0.84 15.88; C110 13.47 1.52 15.85; C111 12.49 0.39 16.07; H113 13.38 1.92 14.84; H114 14.49 1.16 15.99; H115 13.29 2.33 16.56; H116 12.55 0.01 17.10; H117 12.71 -0.45 15.41"}}], "rates": {"about": "Rates are by transition-state theory, from each named method's energies on r²SCAN+rVV10's structures, with a value for each temperature. The spread is the range of the methods' logarithms. rev-vdW-DF2 and optB88-vdW are close kin, so their agreement shows little. Gases are ideal, with their translation, rigid rotation, symmetry number and spin. Calculated vibrations are r²SCAN+rVV10's harmonic ones, of the whole molecule and of the surface's light atoms that it engages. A small imaginary one counts as real, and any under 50 cm⁻¹ is raised to that. Every site is taken to cover 0.2 nm², to match the calculated one, to ignore its neighbours and to trap each molecule that strikes it while it's empty. Desorption follows from that by detailed balance. “At once” marks a constant over kT/h, about 10¹³ s⁻¹, where this theory fails and no spread is given. A reaction's rate is how fast an unreacted site is converted for good, if that were its only reaction. A product can fall back until its by-product leaves, or until a further step uses it up, which is assumed to take a second. Only the time that a site spends unreacted is counted, so a rate can exceed that step's. The rate includes the wait for a molecule, so it can't exceed the collisions, and methods that all reach that limit may still differ on the barrier. Tunnelling, other conformers and a weakly bound molecule's free gliding are left out, so the spread isn't the whole error. These are single steps on an ideal face, and not rates of growth.", "celsius": [150, 250, 350, 450], "gas_pressure_Pa": 10, "log10_collisions_with_a_site_per_second": [4.3, 4.3, 4.2, 4.2], "the_whole_molecule": {"vibrations": "calculated", "entropy_of_adsorption_J_per_mol_K_at_250_C_and_1_bar": -162, "desorption": {"log10_prefactor_per_second_at_250_C": 16.5, "arrhenius_activation_energy_eV_at_250_C": {"r²SCAN+rVV10": 0.43, "rev-vdW-DF2": 0.41, "optB88-vdW": 0.61, "HSE06-D3(BJ)": 0.58, "ωB97M-V": 0.47}, "log10_rate_constant_per_second": {"r²SCAN+rVV10": [11.4, 12.4, 13.1, "at once"], "rev-vdW-DF2": [11.6, 12.5, "at once", "at once"], "optB88-vdW": [9.2, 10.6, 11.5, 12.2], "HSE06-D3(BJ)": [9.6, 10.9, 11.8, 12.4], "ωB97M-V": [10.9, 12.0, 12.7, "at once"], "spread": [2.4, 1.9, null, null]}}, "log10_share_of_sites_taken_if_it_did_not_react": {"r²SCAN+rVV10": [-7.1, -8.1, -8.8, -9.3], "rev-vdW-DF2": [-7.3, -8.3, -8.9, -9.4], "optB88-vdW": [-4.9, -6.4, -7.3, -8.0], "HSE06-D3(BJ)": [-5.3, -6.7, -7.6, -8.2], "ωB97M-V": [-6.6, -7.8, -8.5, -9.0], "spread": [2.4, 1.9, 1.6, 1.4]}}, "reactions": [{"equation": "O–H* + EtI → O–C₂H₅* + HI", "vibrations": "calculated", "over_its_transition_state_from_the_bound_molecule": {"log10_prefactor_per_second_at_250_C": 13.0, "arrhenius_activation_energy_eV_at_250_C": {"r²SCAN+rVV10": 2.01, "rev-vdW-DF2": 1.93, "optB88-vdW": 1.98, "HSE06-D3(BJ)": 2.27}, "log10_rate_constant_per_second": {"r²SCAN+rVV10": [-11.0, -6.4, -3.3, -1.0], "rev-vdW-DF2": [-10.0, -5.6, -2.6, -0.4], "optB88-vdW": [-10.6, -6.1, -3.0, -0.8], "HSE06-D3(BJ)": [-14.0, -8.9, -5.4, -2.8], "spread": [4.0, 3.3, 2.8, 2.4]}}, "log10_reverse_rate_constant_per_second": {"r²SCAN+rVV10": [-5.9, -2.2, 0.3, 2.1], "rev-vdW-DF2": [-5.0, -1.5, 0.9, 2.6], "optB88-vdW": [-4.9, -1.5, 0.9, 2.6], "HSE06-D3(BJ)": [-7.8, -3.8, -1.0, 1.0], "spread": [2.9, 2.3, 1.9, 1.6]}, "desorption_of_its_by_product": {"log10_prefactor_per_second_at_250_C": 15.2, "arrhenius_activation_energy_eV_at_250_C": {"r²SCAN+rVV10": 0.22, "optB88-vdW": 0.25, "HSE06-D3(BJ)": 0.27}, "log10_rate_constant_per_second": {"r²SCAN+rVV10": [12.5, 13.0, "at once", "at once"], "rev-vdW-DF2": [12.7, "at once", "at once", "at once"], "optB88-vdW": [12.1, 12.7, 13.1, "at once"], "HSE06-D3(BJ)": [12.0, 12.6, 13.0, "at once"], "spread": [0.7, null, null, null]}}, "log10_chance_that_a_colliding_molecule_reacts_before_it_leaves": {"r²SCAN+rVV10": [-22.4, -18.8, -16.3, -14.5], "rev-vdW-DF2": [-21.5, -18.1, -15.7, -14.0], "optB88-vdW": [-19.8, -16.7, -14.6, -13.0], "HSE06-D3(BJ)": [-23.6, -19.8, -17.2, -15.2], "spread": [3.8, 3.1, 2.6, 2.2]}, "log10_rate_per_site_per_second": {"r²SCAN+rVV10": [-18.1, -14.5, -12.1, -10.3], "rev-vdW-DF2": [-17.2, -13.8, -11.5, -9.8], "optB88-vdW": [-15.5, -12.4, -10.3, -8.8], "HSE06-D3(BJ)": [-19.3, -15.5, -12.9, -11.0], "spread": [3.8, 3.1, 2.6, 2.2]}}]}, "run_times": ["placing of the adsorbate's starts, by geometry alone: 5 s on 4 vCPUs (Intel Xeon).", "relaxations with a learned potential, and not DFT, 2 runs (117 atoms): 1 to 43 s each on one shared H100.", "anneals by molecular dynamics, and relaxations with a learned potential, and not DFT, 2 runs (115 to 117 atoms): 30 to 74 s each on one shared H100.", "search for poses with the learned potential PET-MAD-S 1.6.0 and D3 (117 atoms): 1,160 s on 16 vCPUs (AMD EPYC).", "r²SCAN+rVV10 relaxation, with the learned potential PET-MAD choosing the steps, 11 runs (109 to 117 atoms): 37 to 94 s each on 16 vCPUs (AMD EPYC, Intel Xeon).", "r²SCAN+rVV10 single point, with a search for lower electronic states, 8 runs (109 to 117 atoms): 43 to 369 s each on 16 vCPUs (AMD EPYC, Intel Xeon).", "r²SCAN+rVV10 relaxation of a molecule in the DFT code, with the learned potential PET-MAD choosing the steps, 2 runs (2 to 8 atoms): 20 to 109 s each on 8 vCPUs (AMD EPYC, Intel Xeon).", "r²SCAN+rVV10 single point of a molecule in the DFT code, with a search for lower electronic states, 2 runs (2 to 8 atoms): 20 to 187 s each on 8 vCPUs (AMD EPYC, Intel Xeon).", "search for the step's paths with the learned potential PET-MAD and D3(BJ) (117 atoms): 2,055 s on 32 vCPUs (AMD EPYC).", "first guesses at the step's saddles with the learned potential PET-MAD and D3(BJ) (117 atoms): 669 s on 16 vCPUs (AMD EPYC).", "searches for saddles and their ends with a learned potential, and not DFT, 3 runs (117 atoms): 38 to 194 s each on one shared H100.", "turning groups about their bonds, with no energies: 2 s on 4 vCPUs (AMD EPYC).", "checks of the proposed structures with the learned potential PET-MAD and D3(BJ) (117 atoms): 162 s on 8 vCPUs (Intel Xeon).", "r²SCAN+rVV10 search for saddles and their ends in the DFT code, with the learned potential PET-MAD choosing the steps (117 atoms): 1,870 s on 32 vCPUs (Intel Xeon).", "rev-vdW-DF2 single point of a molecule in the DFT code, with a search for lower electronic states, 2 runs (2 to 8 atoms): 15 to 24 s each on 8 vCPUs (AMD EPYC, Intel Xeon).", "optB88-vdW single point of a molecule in the DFT code, with a search for lower electronic states, 2 runs (2 to 8 atoms): 24 to 30 s each on 8 vCPUs (Intel Xeon).", "HSE06-D3(BJ) single point of a molecule in the DFT code, with a search for lower electronic states, 2 runs (2 to 8 atoms): 23 to 30 s each on 8 vCPUs (Intel Xeon).", "rev-vdW-DF2 single point, with a search for lower electronic states, 2 runs (109 to 117 atoms): 36 to 72 s each on 16 vCPUs (AMD EPYC, Intel Xeon).", "optB88-vdW single point, with a search for lower electronic states, 2 runs (109 to 117 atoms): 33 to 49 s each on 16 vCPUs (AMD EPYC).", "HSE06-D3(BJ) single point, with a search for lower electronic states (109 atoms): 15 s on one H200.", "rev-vdW-DF2 single points on 4 structures in the DFT code, with a search for lower electronic states (117 atoms): 307 s on 16 vCPUs (Intel Xeon).", "optB88-vdW single points on 4 structures in the DFT code, with a search for lower electronic states (117 atoms): 401 s on 16 vCPUs (Intel Xeon).", "HSE06-D3(BJ) single points on 4 structures in the DFT code, with a search for lower electronic states (117 atoms): 751 s on 16 vCPUs (AMD EPYC).", "r²SCAN+rVV10 force constants by finite differences in the DFT code, 7 runs (109 to 117 atoms): 136 to 830 s each on 16 vCPUs (AMD EPYC, Intel Xeon).", "r²SCAN+rVV10 force constants by finite differences in the DFT code, 2 runs (2 to 8 atoms): 85 to 390 s each on 8 vCPUs (Intel Xeon).", "ωB97M-V single point, with a search for lower electronic states (109 atoms): 31 s on one H200.", "ωB97M-V single point of a molecule in the DFT code, with a search for lower electronic states (8 atoms): 49 s on 8 vCPUs (AMD EPYC).", "HSE06-D3(BJ) single point, with a search for lower electronic states (117 atoms): 246 s on 16 vCPUs (AMD EPYC).", "ωB97M-V single point, with a search for lower electronic states (117 atoms): 552 s on 16 vCPUs (AMD EPYC).", "single points of a molecule or a capped cluster in HSE06-D3(BJ), ωB97M-V, r²SCAN+rVV10, in a triple-zeta basis, in the DFT code, 7 runs (2 to 14 atoms): 4 to 55 s each on 8 vCPUs (AMD EPYC, Intel Xeon).", "CCSD(T) of a molecule or a capped cluster in a triple-zeta basis, with MP2 in a quadruple-zeta one, in the DFT code, 4 runs (2 to 12 atoms): 6 to 85 s each on 8 vCPUs (AMD EPYC, Intel Xeon).", "CCSD(T) of a molecule or a capped cluster in a triple-zeta basis, with MP2 in a quadruple-zeta one, in the DFT code, 3 runs (14 atoms): 31 to 46 s each on 16 vCPUs (AMD EPYC, Intel Xeon)."]}